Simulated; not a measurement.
{"guest": "Ag", "face": "CsCl-type RuSi(110)", "about": "Ag in place of Si, from the face inwards. That bears on whether it gathers at the face of a growing film of RuSi, or is buried in it. The face was cut from the crystal with a = 2.93 Å, with Ru and Si outermost.", "method": "Plane-wave PAW DFT in VASP 6.6.1, with its usual datasets at 450 eV. rev-vdW-DF2 made the structures, from the proposals of the learned potential PET-MAD. RPBE, BEEF-vdW and r²SCAN+rVV10 are single points on those, with all lengths scaled to each one's own lattice. The face is an ideal one, in a small cell with no other defect, and energies are electronic unless they say otherwise. The slab is Ru36Si36, 10.4 Å thick with its lowest 24 atoms held, in a cell of 0.73 nm² by 23.9 Å. Its k-mesh is 3×3 for structures and 4×4 shifted for energies, which are extrapolated from a Gaussian smearing of 0.2 eV, and have a dipole correction. The slab's runs have no spin, and each state was tested for a magnet from one start in rev-vdW-DF2. Against rev-vdW-DF2's, lengths are +0.6% in RPBE, +0.3% in BEEF-vdW, -0.6% in r²SCAN+rVV10. The guest is counted from solid Ag, and the atom that it replaces from solid Si, which needn't be in equilibrium with this compound.", "search": "One Si atom was replaced in each of 3 of its planes. At each site, PET-MAD relaxed 32 starts up to 1.5 Å off the site, and DFT the lowest one or two that stayed within 2.4 Å of it and left the other atoms on theirs. Any structure in which whole planes of the film had slid was set aside, even if lower, since these values are for the unfaulted film. The guest may be lower between the atoms, on top of the face, or where a neighbour has filled the site, none of which is sought here, and nor is any barrier.", "known_errors": ["Our check against measurements, mostly quoted ones, had only lone atoms in pure metals, with no halogen and only two on a lattice site. It added the interstitials' zero-point energies. For the deepest H's energy against the enthalpy of solution in the bulk, in 14 cases (H), rev-vdW-DF2 was off by a mean 0.11 eV (24% of their mean size), and by 21% in the changes between them, which met our mark. The first figure is 42% in RPBE, 52% in BEEF-vdW and 23% in r²SCAN+rVV10. For the face's state against the deepest, beside the enthalpy of segregation, in 15 cases (C, S, Si and H), rev-vdW-DF2 was off by a mean 0.29 eV (23% of their mean size), and by 56% in the changes between them, which missed our mark. The first figure is 25% in RPBE, 25% in BEEF-vdW and 30% in r²SCAN+rVV10. Those on a lattice site were off by 0.70 eV (50%) and 0.75 eV (79%), against measurements that we had marked beforehand as weak.", "In random samples, the differences between a case's states and tops moved by a mean 0.01 eV (1% of their mean size) and at most 0.10 eV, in 174 cases, with two more k-points each way in rev-vdW-DF2. Lone atoms' formation energies then moved by a mean 0.01 eV (1% of their mean size) and at most 0.14 eV, in 171 cases. The Bader charges' grid wasn't tested.", "Our DFT code, a second code with its own datasets, differed on the energies between states and tops by a mean 0.02 eV (1% of their mean size) and at most 0.14 eV, in 122 cases, and in r²SCAN+rVV10 by a mean 0.02 eV (1% of their mean size) and at most 0.15 eV, in 122 cases. It didn't repeat the formation energies.", "On lattice sites, a larger slab moved those differences in rev-vdW-DF2 by a mean 0.11 eV (13% of their mean size) and at most 0.53 eV, in 18 cases, and the formation energies by a mean 0.09 eV (5% of their mean size) and at most 0.59 eV, in 20 cases.", "Between the atoms, a larger slab moved those differences in rev-vdW-DF2 by a mean 0.08 eV (4% of their mean size) and at most 0.37 eV, in 9 cases, and the formation energies by a mean 0.05 eV (4% of their mean size) and at most 0.20 eV, in 9 cases.", "With three times the starts, on the same potential, 1 of 119 states and 1 of 15 tops were new or over 0.05 eV lower."], "sites": [{"site_under_the_outermost_atoms_Å": 0.0, "the_guest_lies": "in the site", "formation_energy_eV": {"rev-vdW-DF2": 1.42, "RPBE": 1.3, "BEEF-vdW": 1.29, "r²SCAN+rVV10": 1.57, "range": "0.28 eV, 20% of their mean size", "signs": "agree"}, "energy_over_that_at_4.2_Å_eV": {"rev-vdW-DF2": -1.42, "RPBE": -1.64, "BEEF-vdW": -1.65, "r²SCAN+rVV10": -1.52, "range": "0.23 eV, 15% of their mean size", "signs": "agree"}, "in_rev-vdW-DF2": {"move_off_the_site_Å": 0.65, "height_over_the_clean_face's_outermost_atoms_Å": 0.65, "nearest_neighbours_Å": {"Ru": [2.78, 2.78, 2.79, 2.79, 3.23, 3.23], "Si": [2.83, 2.83]}, "bader_charge_e": -0.05, "largest_move_of_a_film_atom_Å": 0.18, "it_and_its_neighbours_Å": "Ag 0.00 0.00 0.65; Ru 2.56 -0.68 -0.19; Ru -2.56 0.68 -0.19; Ru 1.56 2.15 -0.19; Ru -1.56 -2.14 -0.19; Si 0.93 -2.60 0.01; Si -0.93 2.60 0.01; Ru -0.49 1.39 -2.23; Ru 0.49 -1.40 -2.22"}}, {"site_under_the_outermost_atoms_Å": 2.1, "the_guest_lies": "in the site", "formation_energy_eV": {"rev-vdW-DF2": 3.05, "RPBE": 3.15, "BEEF-vdW": 3.17, "r²SCAN+rVV10": 3.33, "range": "0.28 eV, 9% of their mean size", "signs": "agree"}, "energy_over_that_at_4.2_Å_eV": {"rev-vdW-DF2": 0.2, "RPBE": 0.21, "BEEF-vdW": 0.23, "r²SCAN+rVV10": 0.24, "range": "0.04 eV, 18% of their mean size", "signs": "agree"}, "in_rev-vdW-DF2": {"move_off_the_site_Å": 0.01, "height_over_the_clean_face's_outermost_atoms_Å": -2.11, "nearest_neighbours_Å": {"Ru": [2.58, 2.58, 2.65, 2.65, 2.65, 2.65, 2.65, 2.65], "Si": [2.9, 2.9, 2.92, 2.92, 2.93, 2.93]}, "bader_charge_e": -0.04, "largest_move_of_a_film_atom_Å": 0.15, "it_and_its_neighbours_Å": "Ag 0.00 0.00 -2.11; Ru 0.50 -1.47 -0.05; Ru -0.50 1.47 -0.05; Ru 1.54 2.16 -2.20; Ru -1.54 -2.16 -2.20; Ru -2.55 0.71 -2.19; Ru 0.50 -1.43 -4.29; Ru 2.55 -0.72 -2.19; Ru -0.50 1.43 -4.29; Si -0.97 2.74 -2.07; Si 0.97 -2.74 -2.07; Si 1.94 0.68 -4.17; Si -1.94 -0.68 -4.18; Si 1.93 0.68 -0.02; Si -1.93 -0.67 -0.02"}}, {"site_under_the_outermost_atoms_Å": 4.2, "the_guest_lies": "in the site", "formation_energy_eV": {"rev-vdW-DF2": 2.85, "RPBE": 2.94, "BEEF-vdW": 2.94, "r²SCAN+rVV10": 3.09, "range": "0.24 eV, 8% of their mean size", "signs": "agree"}, "in_rev-vdW-DF2": {"move_off_the_site_Å": 0.0, "height_over_the_clean_face's_outermost_atoms_Å": -4.21, "nearest_neighbours_Å": {"Ru": [2.63, 2.63, 2.65, 2.65, 2.65, 2.65, 2.65, 2.65], "Si": [2.9, 2.9, 2.9, 2.9, 2.96, 2.96]}, "bader_charge_e": -0.06, "largest_move_of_a_film_atom_Å": 0.15, "it_and_its_neighbours_Å": "Ag 0.00 0.00 -4.21; Ru -0.50 1.45 -2.08; Ru 0.50 -1.45 -2.08; Ru 0.50 -1.43 -6.38; Ru -0.50 1.43 -6.38; Ru 2.55 -0.71 -4.22; Ru -2.55 0.71 -4.22; Ru -1.54 -2.15 -4.21; Ru 1.54 2.15 -4.21; Si -1.94 -0.68 -6.25; Si 1.94 0.68 -6.25; Si -0.97 2.74 -4.19; Si 0.97 -2.74 -4.19; Si 1.94 0.68 -2.09; Si -1.94 -0.68 -2.09"}}], "run_times": ["a search with the learned potential PET-MAD, 4 runs (72 atoms): 60 to 71 s each on 16 vCPUs (AMD EPYC).", "rev-vdW-DF2 single point on a slab in our DFT code, 4 runs (72 atoms): 68 to 142 s each on 16 vCPUs (Intel Xeon).", "r²SCAN+rVV10 single point on a slab in our DFT code, 4 runs (72 atoms): 225 to 343 s each on 16 vCPUs (Intel Xeon)."]}